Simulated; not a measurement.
{"formula": "C2H3CuN4", "space_group": "P2_1/c", "property": "refractive index and optical absorption", "method": {"name": "r²SCAN+rVV10 by independent particles, moved to HSE06's gap, without excitons, local fields, phonons or spin–orbit coupling", "program": "dft", "known_error": "In our tests on 54 crystals with direct gaps over 1.2 eV, it missed the refractive index measured below the gap by 3% on average, while Abbe numbers were about a quarter too high, and absorption near the edge was often only half the measured."}, "notes": ["Local fields would lower the index and the absorption most for light polarised perpendicular to its layers. In our tests on four layered semiconductors, that index less the one within the layers was 0.2 to 0.6 too high, so a large birefringence may be half the real one, and a small one many times too small or of the wrong sign.", "Coordinates of k are in the reciprocal axes of the conventional cell.", "The remaining notes are on the crystal's structure and ground state.", "The gap in r²SCAN+rVV10 is typically 20 to 30% too narrow, by our tests."], "structure": {"cell": {"a": 8.082, "b": 10.222, "c": 10.409, "beta": 120.83}, "sites": [["Cu", "4e", 0.1552, 0.1155, 0.1604], ["Cu", "4e", 0.295, 0.6176, 0.4881], ["C", "4e", 0.1158, 0.2435, 0.3994], ["C", "4e", 0.2256, 0.1255, 0.804], ["C", "4e", 0.2728, 0.6157, 0.8669], ["C", "4e", 0.3637, 0.7462, 0.2648], ["N", "4e", 0.0478, 0.132, 0.4298], ["N", "4e", 0.1563, 0.2484, 0.7887], ["N", "4e", 0.1555, 0.1466, 0.9779], ["N", "4e", 0.2278, 0.0605, 0.9151], ["N", "4e", 0.2611, 0.5553, 0.7507], ["N", "4e", 0.3213, 0.6455, 0.683], ["N", "4e", 0.334, 0.7414, 0.8809], ["N", "4e", 0.4166, 0.631, 0.2287], ["H", "4e", 0.0214, 0.6514, 0.0141], ["H", "4e", 0.0369, 0.5789, 0.1639], ["H", "4e", 0.2378, 0.5682, 0.9427], ["H", "4e", 0.273, 0.0844, 0.7327], ["H", "4e", 0.4801, 0.6437, 0.1671], ["H", "4e", 0.5002, 0.5741, 0.3194]], "relaxed_in": "r²SCAN+rVV10", "starting_structure": "a measured one from the Crystallography Open Database"}, "values": {"refractive_index_at_long_wavelengths": 1.87, "electronic_permittivity": 3.48, "refractive_index_at_589_nm": 1.91, "refractive_index_at_589_nm_by_polarisation": {"nearly perpendicular to the bc plane": 1.71, "at 8° from c": 2.0, "along b": 2.01}, "birefringence_at_long_wavelengths": 0.272, "birefringence_at_589_nm": 0.293, "abbe_number": 26, "onset_of_direct_absorption_at_1_per_μm_eV": 4.19, "onset_above_band_gap_eV": 0.16, "onset_of_direct_absorption_at_10_per_μm_eV": 4.76, "direct_absorption_at_589_nm_per_μm": 0, "efficiency_of_an_ideal_solar_cell_0.5_μm_thick_by_direct_absorption_percent": 0.0}, "ground_state": {"method": "r²SCAN+rVV10", "program": "dft", "energy_above_hull_meV_per_atom": 148, "magnetic_order": "none"}, "notes_on_the_results": {"notes": ["Every transition is moved up by 1.47 eV, which makes the least direct gap 4.05 eV, as in HSE06. The band gap in HSE06 is 4.03 eV, and without phonons nothing is absorbed between the two.", "The transition across r²SCAN+rVV10's least direct gap, at a point near k = (0, 0.11, 0), is forbidden or nearly so: its Kane energy 2|p|²/m is under 0.01 eV. The first transition at that point whose mean Kane energy is 1 eV or more lies 1.80 eV higher.", "Some polarisation reaches 1 per μm at 4.15 eV, and at 4.42 eV all of them do, a spread of 0.27 eV. The first polarisation lies along b and the last nearly perpendicular to the ab plane, 90° apart.", "Up to 11 eV, the mean ε₂, smoothed by 0.1 eV, has 5 peaks, of which the lowest in energy and the most prominent are 3.1 at 5.1 eV, 3.0 at 5.8 eV, 3.7 at 8.3 eV and 2.9 at 9.7 eV.", "The onsets share the error of HSE06's gap. In our tests on crystals other than halides to which it gave 4 to 6 eV, HSE06 missed 14 measured band gaps by 0.4 eV on average, nearly always too narrow, and 28 edges of absorption by as much, either way.", "The remaining notes are on the crystal's structure and ground state.", "Its volume ends 9% smaller than in the measured structure from which it began. The calculation leaves out thermal and zero-point expansion."]}, "run_times": {"this_property": ["HSE06 single point with band energies (80 atoms, 20 k-points, bands at 8 k-points): 47 s on 32 vCPUs (AMD EPYC).", "r²SCAN+rVV10 single point with independent-particle optics (80 atoms, 24 k-points, 385 bands, k·p interpolation between the k-points): 60 s on 16 vCPUs (AMD EPYC).", "r²SCAN+rVV10 single point with independent-particle optics (80 atoms, 24 k-points, 1 k-point for the optics, 110 empty bands): 42 s on 16 vCPUs (AMD EPYC).", "Together these used 52 vCPU-minutes."]}}